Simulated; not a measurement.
{"formula": "C4H12N18O4Zn", "space_group": "P2_1/c", "property": "effective masses", "method": {"name": "r²SCAN+rVV10 without spin–orbit coupling or phonons, as the bare bands' conductivity masses, averaged over each edge's carriers at 300 K", "program": "The DFT code and BoltzTraP2 26.3.1"}, "notes": ["A carrier's mass is the harmonic mean over directions.", "The distance to the next band is the least at one k-point, among the states within 0.1 eV of the edge.", "Values are capped at 50 mₑ. A heavier mass is only rough, and the interpolation's noise can make it far too light.", "Coordinates of k are in the reciprocal axes of the conventional cell.", "The remaining notes are on the crystal's structure and ground state.", "In a crystal of molecules, the gap in r²SCAN+rVV10 was typically 35 to 45% narrower than by G₀W₀ in our tests."], "structure": {"cell": {"a": 7.399, "b": 15.022, "c": 6.603, "beta": 107.47}, "sites": [["Zn", "2a", 0, 0, 0], ["C", "4e", 0.2588, 0.1725, 0.0829], ["C", "4e", 0.4289, 0.0398, 0.2201], ["O", "4e", 0.0378, 0.5434, 0.2123], ["O", "4e", 0.3588, 0.7361, 0.9946], ["N", "4e", 0.0101, 0.7044, 0.641], ["N", "4e", 0.0733, 0.2211, 0.4188], ["N", "4e", 0.0989, 0.1359, 0.9577], ["N", "4e", 0.2432, 0.2387, 0.5587], ["N", "4e", 0.2883, 0.5186, 0.6456], ["N", "4e", 0.3707, 0.5983, 0.6839], ["N", "4e", 0.4099, 0.1307, 0.2126], ["N", "4e", 0.4056, 0.0011, 0.6957], ["N", "4e", 0.4494, 0.0878, 0.7214], ["H", "4e", 0.0079, 0.6046, 0.1644], ["H", "4e", 0.158, 0.5284, 0.1857], ["H", "4e", 0.2486, 0.7152, 0.8826], ["H", "4e", 0.3237, 0.708, 0.5491], ["H", "4e", 0.3319, 0.1843, 0.6272], ["H", "4e", 0.517, 0.169, 0.3154]], "relaxed_in": "r²SCAN+rVV10", "starting_structure": "a measured one from the Crystallography Open Database"}, "values": {"electron_mass_mₑ": 9.8, "electron_masses_by_direction_mₑ": {"along c": 4.7, "along b": 12, "normal to the bc plane": "over 50"}, "electron_density_of_states_mass_mₑ": 9.1, "effective_density_of_conduction_states_at_300_K_per_cm3": 6.8e+20, "conduction_bottom_at": "zone-boundary point k = (0.5, 0, 0)", "distance_to_the_next_conduction_band_eV": 0.0, "hole_mass_mₑ": 8.0, "hole_masses_by_direction_mₑ": {"along c": 3.0, "along b": 28, "normal to the bc plane": "over 50"}, "hole_density_of_states_mass_mₑ": 9.7, "effective_density_of_valence_states_at_300_K_per_cm3": 7.6e+20, "valence_top_at": "zone-boundary point k = (0.5, 0, 0)", "distance_to_the_next_valence_band_eV": 0.0}, "ground_state": {"method": "r²SCAN+rVV10", "program": "dft", "energy_above_hull_meV_per_atom": 217, "magnetic_order": "none"}, "notes_on_the_results": {"notes": ["Electrons, whose edge lies at the zone-boundary point k = (0.5, 0, 0): 4.71 mₑ along c, 11.7 along b and 130 normal to the bc plane, with a harmonic mean of 9.84. Their density-of-states mass, with all bands and valleys, is 9.06 mₑ. At the edge's own wavevector, the next band lies 0.06 eV higher. Among the states within 0.1 eV of the edge, that vertical distance falls to zero.", "Holes, whose edge lies at the zone-boundary point k = (0.5, 0, 0): 2.96 mₑ along c, 27.6 along b and 320 normal to the bc plane, with a harmonic mean of 7.96. Their density-of-states mass, with all bands and valleys, is 9.71 mₑ. At the edge's own wavevector, the next band lies 0.04 eV lower. Among the states within 0.1 eV of the edge, that vertical distance falls to zero.", "The remaining notes are on the crystal's structure and ground state.", "Its volume ends 6% smaller than in the measured structure from which it began. The calculation leaves out thermal and zero-point expansion."], "on_the_method": {"known_error": "We have no test on crystals of molecules or on bands as narrow as its electrons' and holes', whose masses depend strongly on the functional, and whose real carriers often hop as small polarons."}}, "run_times": {"this_property": ["r²SCAN+rVV10 single point with band energies, 4 runs (78 atoms, 12 k-points): from 17 s (bands at 32 k-points) to 2.5 min (bands at 320 k-points) on 16 vCPUs (Intel Xeon), summing to 6.5 min.", "BoltzTraP2, band interpolation and Boltzmann transport (78 atoms, 8 bands, 196 irreducible k-points): 3 s on 4 vCPUs (AMD EPYC).", "Together these used 1.7 vCPU-hours."]}}